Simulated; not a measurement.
{"formula": "Zr3Pd4Bi2Sb2", "space_group": "I-42m", "property": "surface energy and band edges", "of": {"face": "(0 0 1)", "termination": "half a plane of ZrBi2, with 2 Pd at 1.70 Å beneath it as cut"}, "method": {"name": "r²SCAN on a slab, with HSE06 for the band edges that are marked so", "program": "dft", "known_error": "In our tests on ten faces, ionisation energies were on average 0.4 eV off in HSE06 and 0.8 in r²SCAN, and up to 1.1 and 1.7 too low (MgO), and seven faces' affinities 0.3 and 0.4 eV off on average, and up to 0.9 and 1.2; the surface energy is untested."}, "notes": ["The band edges given are the crystal's own.", "The surface stress is rough: in our test on one face of a metal, it went from 0.8 to 1.9 N/m with the mesh and the thickness.", "The cut leaves half of one plane on each side, and a face that ends in a whole plane can have very different values.", "The slab is bare and stoichiometric. A learned potential (PET-OMat) chose its cut and starting positions, from which r²SCAN relaxed it, with its middle held. A reconstruction may have been missed.", "The remaining notes are on the crystal's structure and ground state.", "Without spin–orbit coupling, the gap in r²SCAN of a compound of Pb, Bi or Po can be far wider than the real one, as it is in PbTe and Bi₂Te₃."], "caution": "Some of these results are doubtful; see the notes after them.", "structure": {"cell": {"a": 6.389, "c": 12.739}, "sites": [["Zr", "2a", 0, 0, 0], ["Zr", "4d", 0, 0.5, 0.25], ["Pd", "8i", 0.2383, 0.2383, 0.1331], ["Bi", "4c", 0, 0.5, 0], ["Sb", "4e", 0, 0, 0.2604]], "relaxed_in": "r²SCAN", "starting_structure": "a calculated one from the Open Quantum Materials Database", "slab": {"atoms": 66, "thickness_A": 19.1, "surface_cell": {"a": 6.39, "b": 12.78, "gamma": 90.0}}}, "values": {"surface_energy_J_per_m2": 1.37, "ionisation_energy_eV": 4.27, "electron_affinity_eV": 3.77, "ionisation_energy_hse06_eV": 4.33, "electron_affinity_hse06_eV": 3.75, "work_function_eV": 4.02, "gap_at_face_eV": 0.0, "tensile_surface_stress_averaged_over_directions_N_per_m": 0.9, "outer_atoms_move_out_from_slab_middle_A": {"Zr": -0.16, "Bi": 0.02}}, "ground_state": {"method": "r²SCAN", "program": "dft", "energy_above_hull_meV_per_atom": 0, "magnetic_order": "none"}, "notes_on_the_results": {"notes": ["The face has states of its own at the Fermi level. Moments or a larger reconstruction could open a gap and lower the energy.", "HSE06 was run on a mesh that is coarse for a slab with no gap, so its band edges are less sure.", "The cut breaks 9.8 Pd–Bi (2.83 Å), 7.4 Zr–Bi (3.18 to 3.19 Å), 4.9 Zr–Pd (2.74 Å) and 2.5 Zr–Sb (3.32 Å) bonds per nm², for the two new faces together.", "The values leave out spin–orbit coupling, which takes the crystal's gap from 0.50 to 0.49 eV, and can move both band edges.", "Another cut of this face, which the learned potential puts about as low or lower, wasn't calculated to the end or failed a check."]}, "run_times": {"this_property": ["The learned potential PET-OMat, first guess at the structure, which DFT may not use (11 atoms): 5 s on 4 vCPUs (AMD EPYC).", "The learned potential PET-OMat, screening and relaxations of candidate slabs, 3 runs (at most 128 atoms): from 70 s (1 face) to 4.9 min (12 faces) on 16 vCPUs (AMD EPYC), summing to 7.6 min.", "r²SCAN relaxation in a fixed cell, 11 runs (cell with vacuum): from 27 s (22 atoms, 30 k-points, 2 steps) to 3.7 min (66 atoms, 18 k-points, 4 steps) on 16 vCPUs, summing to 14 min.", "r²SCAN single point, 22 runs: from 14 s (11 atoms, 165 k-points) to 3.9 min (66 atoms, 45 k-points, cell with vacuum) on 16 vCPUs, summing to 24 min.", "r²SCAN single point, 3 runs: from 40 s (11 atoms, 150 k-points) to 61 s (44 atoms, 6 k-points, cell with vacuum) on 4 vCPUs (Intel Xeon), summing to 2.5 min.", "r²SCAN single point with band energies, 2 runs (66 atoms, bands at 14 k-points, cell with vacuum): 97 s (15 k-points) and 3.8 min (36 k-points) on 16 vCPUs (AMD EPYC).", "r²SCAN single point with band energies (11 atoms, 75 k-points, bands at 1 k-point): 12 s on 4 vCPUs (Intel Xeon).", "HSE06 single point with band energies (11 atoms, 75 k-points, bands at 6 k-points): 46 s on 16 vCPUs (AMD EPYC).", "HSE06 single point, 4 runs (cell with vacuum): from 93 s (22 atoms, 12 k-points) to 7.6 min (44 atoms, 8 k-points) on 16 vCPUs (AMD EPYC), summing to 18 min.", "Together these used 19 vCPU-hours.", "These runs were for 6 cuts of its faces together."]}}